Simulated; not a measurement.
{"formula": "Rb3FeF6", "space_group": "Fm-3m", "property": "orbital make-up of the electronic states", "method": {"name": "r²SCAN+U (U = 2.5 eV on Fe), with Löwdin's projections of the states", "program": "our DFT code", "known_error": "In our tests on eleven compounds of Cr to Ni, VASP's U, which acts on other orbitals than our DFT code's, gave the d states 1 to 9 points more of the valence edge, in one made the lowest empty state another band's, and moved the d states' centre up by up to 0.4 eV and the anion's p down by up to 0.6 in the five where those were compared, while another choice of orbitals often changes a share by 10 to 60% of itself."}, "notes": ["Our DFT code projects the states on free atoms' orbitals, made orthogonal by Löwdin's method, and our own script averages over energy, so counts and shares are approximate.", "A shell's centre is the mean energy of the middle 80% of its filled states, over all its element's atoms, and its marks are the means around their 10% and 90% points. Its count includes its share of the bonds, so a formally empty shell has one too.", "What a shell has below the lowest energy that is counted, as in the 2s bands of N, O and F, is left out, so its count can be short.", "Energies are from the valence-band top, and states are counted down to −12 eV, or −17 for Rb 4p. A shell may have gaps between its marks, so its centre is a mean and needn't be a level. Weight in a distant band can pull a mark far out, and the centre too.", "The U lowers the filled states of the shell that it acts on and raises the empty ones, so these figures depend on its size.", "The shares of the highest filled and the lowest empty state are means over any states that are degenerate with them. Those within 0.3 eV can differ, since a flatter band nearby can outweigh that state.", "The rest of the states lies in shells that aren't named, such as most elements' outer s, or in no orbital, as between the atoms. Most metals' empty p shells aren't projected on, so their neighbours' counts and shares take in part of that weight.", "These states are calculated without spin–orbit coupling, which would split Rb 4p.", "The remaining notes are on the crystal's structure and ground state.", "In our tests on five chlorides and bromides, the gap in r²SCAN with a U was up to 1.5 eV too narrow. We have tested no fluoride, whose gap may be several eV too narrow.", "r²SCAN+U can choose the wrong magnetic order, or give one to a crystal that really has none."], "caution": "The crystal's structure or ground state is in some doubt; see the notes after the results.", "values": {"filled_shells": {"Rb 4p": {"electrons_per_atom": 6.0, "centre_eV": -8.18, "lower_mark_eV": -8.5, "upper_mark_eV": -7.3}, "Fe 3d": {"electrons_per_atom": 5.5, "centre_eV": -4.87, "lower_mark_eV": -5.8, "upper_mark_eV": -1.0}, "F 2p": {"electrons_per_atom": 5.8, "centre_eV": -1.93, "lower_mark_eV": -3.5, "upper_mark_eV": -1.0}}, "shares_within_0.3_eV_of_the_valence_band_top_percent": {"F 2p": 71, "Fe 3d": 26, "the rest": 3}, "shares_within_0.3_eV_of_the_conduction_band_bottom_percent": {"Fe 3d": 92, "F 2p": 7, "the rest": 1}, "shares_of_the_highest_filled_state_percent": {"F 2p": 71, "Fe 3d": 25, "the rest": 3}, "shares_of_the_lowest_empty_state_percent": {"Fe 3d": 92, "F 2p": 7, "the rest": 1}}, "structure": {"cell": {"a": 9.096}, "sites": [["Rb", "4a", 0, 0, 0], ["Rb", "8c", 0.25, 0.25, 0.25], ["Fe", "4b", 0.5, 0.5, 0.5], ["F", "24e", 0.2869, 0, 0]], "relaxed_in": "r²SCAN+U (U = 2.5 eV on Fe)", "starting_structure": "a calculated one from the Materials Cloud three-dimensional crystals database, as copied in the data set Massive Atomic Diversity"}, "ground_state": {"method": "r²SCAN+U", "program": "our DFT code", "energy_above_hull_meV_per_atom": 18, "magnetic_order": "antiferromagnetic", "kind_of_order_is_decided_in_this_method": false}, "notes_on_the_results": {"notes": ["The highest energy at which Rb 4p holds most of the states is −7.45 eV, and the next band begins 1.60 eV above that.", "The remaining notes are on the crystal's structure and ground state.", "The crystal lies 18 meV per atom above another structure of this formula, one built by analogy with a form of Na₃FeF₆, in space group P2_1/c.", "The magnetic order is undecided, since the lowest states are too close to rank with confidence.", "The gap depends on the order: in r²SCAN+U and on the same k-points, another state, with a net moment of 5.0 μB per formula unit, has a gap that is 0.16 eV narrower."]}, "run_times": {"this_property": ["Our DFT code, r²SCAN+U single point with density of states (20 atoms, 5×5×5 k-mesh, 10×10×10 k-mesh for the density of states, spin-polarised): 34 s on 16 vCPUs (AMD EPYC)."]}}